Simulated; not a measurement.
{"formula": "MnCrO4", "space_group": "Cmcm", "property": "lattice thermal conductivity", "of": {"temperature_K": 300}, "method": {"name": "the phonons' Boltzmann equation with three-phonon, four-phonon and isotope scattering but none by spins, and wave-like tunnelling between branches, on forces from r²SCAN+U", "program": "The DFT code, phono3py 4.13 and FourPhonon 1.3, with our own scripts for the force constants", "known_error": "In our test of r²SCAN near 300 K on 44 crystals that are bonded in three dimensions, it lay typically 13% above single crystals' measured values and 50% above polycrystals', and one in ten was off by a factor of 2. None of those was a metal or a magnet, or held hydrogen."}, "notes": ["The conductivity is a mean over directions, for the perfect lattice as it is at 0 K, whether or not that survives to this temperature.", "The force constants were fitted to the forces in 116 randomly displaced supercells, with Born charges found by perturbation theory with PBEsol+U, on the crystal as relaxed in that, with a U of 2.8 eV on Cr and 3.9 eV on Mn.", "The forces are those of the ferromagnetic state that was calculated, at 0 K. Heat that the spins carry is left out, and so is their scattering of phonons. That scattering would lower the lattice's part, above all where the spins are disordered. In our test at 300 K, MnF₂, MnO and MnTe, and NiO and Fe₂O₃ with a U, came out at 0.7 to 1.4 times their measured conductivities, but Cr₂O₃ at 3.4 times.", "The strongest bonds set the cubic forces' share, which says little of a loosely held atom.", "The carriers' medians are weighted by the heat that each mode carries, and that of the free path needn't be the product of the other two. These medians follow whichever modes still carry the heat, so more scattering can raise them.", "Branches are counted from the lowest at each wavevector.", "The phonons' mesh has 630 wavevectors, and a listed mode's share of the heat is that of all its equivalent wavevectors together. The modes nearest Γ also stand for the longer waves that the mesh misses, so their shares, and those of the lowest frequencies, depend on the mesh.", "Tunnelling between branches is in the conductivity, and is left out of the shares of the heat and of the medians.", "The grains' walls are taken to scatter every phonon. The values by axis within one grain have the bulk crystal's tunnelling.", "An element's sites are numbered in the order in which the structure lists them.", "The heat capacity and the diffusivity too are the vibrations' alone.", "Wavevectors q are in the reciprocal axes of the conventional cell.", "The remaining notes are on the crystal's structure and ground state.", "A real form can lie above another if it is made at high pressure or temperature. DFT can also misrank two forms, as r²SCAN puts rutile above anatase, and hcp Co above bcc.", "In our tests on oxides, the gap in r²SCAN with a U missed measured ones by 0.5 eV on average, and was about as often too wide as too narrow.", "r²SCAN+U can choose the wrong magnetic order, or give one to a crystal that really has none."], "caution": "The crystal's structure or ground state is in some doubt; see the notes after the results.", "values": {"conductivity_W_per_m_K": 6.5, "conductivity_by_axis_W_per_m_K": {"a": 8.3, "b": 5.3, "c": 5.8}, "isotopically_pure_conductivity_W_per_m_K": 6.5, "conductivity_in_100_nm_grains_W_per_m_K": 4.7, "conductivity_by_axis_within_one_100_nm_grain_W_per_m_K": {"a": 6.0, "b": 3.6, "c": 4.4}, "frequency_below_which_heat_is_carried_in_100_nm_grains_cm-1": {"50%": 90, "90%": 190}, "percent_of_heat_by_the_lowest_three_branches_in_100_nm_grains": 69, "lattice_thermal_diffusivity_mm2_per_s": 2.7, "isochoric_heat_capacity_MJ_per_m3_K": 2.42, "heat_carriers": {"median_free_path_nm": 23, "median_speed_km_per_s": 3.0, "median_lifetime_ps": 7.5, "percent_of_heat_capacity_that_carries_half_the_heat": 1.7}, "frequency_below_which_heat_is_carried_cm-1": {"50%": 76, "90%": 173}, "percent_of_heat_by_frequency_cm-1": {"0 to 25": 6, "25 to 50": 23, "50 to 75": 21, "75 to 100": 22, "100 to 125": 11, "125 to 150": 5, "150 to 175": 4, "175 to 200": 3, "200 to 225": 1, "225 to 250": 1, "over 250": 4}, "percent_of_heat_by_branch": {"1": 29, "2": 21, "3": 27, "4": 3, "5": 4, "6": 2, "7 to 36": 14}, "modes_that_carry_the_most_heat": [{"branch": 3, "at": "q = (1/9, 0, 0)", "equivalent_wavevectors": 2, "frequency_cm-1": 46, "speed_km_per_s": 6.8, "lifetime_ps": 32, "percent_of_heat": 3.3}, {"branch": 3, "at": "q = (0, 1/5, 0)", "equivalent_wavevectors": 2, "frequency_cm-1": 39, "speed_km_per_s": 4.8, "lifetime_ps": 39, "percent_of_heat": 2.6}, {"branch": 1, "at": "q = (1/9, 0, 1/7)", "equivalent_wavevectors": 4, "frequency_cm-1": 30, "speed_km_per_s": 3.0, "lifetime_ps": 66, "percent_of_heat": 2.5}, {"branch": 3, "at": "q = (1/9, 1/5, 0)", "equivalent_wavevectors": 4, "frequency_cm-1": 59, "speed_km_per_s": 6.0, "lifetime_ps": 15, "percent_of_heat": 2.4}, {"branch": 3, "at": "q = (0, 0, 1/7)", "equivalent_wavevectors": 2, "frequency_cm-1": 36, "speed_km_per_s": 4.7, "lifetime_ps": 38, "percent_of_heat": 2.2}, {"branch": 1, "at": "q = (0, 1/5, 0)", "equivalent_wavevectors": 2, "frequency_cm-1": 25, "speed_km_per_s": 3.0, "lifetime_ps": 68, "percent_of_heat": 1.7}, {"branch": 1, "at": "q = (1/9, 0, 0)", "equivalent_wavevectors": 2, "frequency_cm-1": 21, "speed_km_per_s": 3.1, "lifetime_ps": 76, "percent_of_heat": 1.7}, {"branch": 1, "at": "q = (1/9, 1/5, 0)", "equivalent_wavevectors": 4, "frequency_cm-1": 34, "speed_km_per_s": 3.1, "lifetime_ps": 35, "percent_of_heat": 1.6}], "heat_capacity_weighted_anharmonic_linewidth_percent_of_frequency": 2.1, "cubic_forces_at_classical_thermal_displacements_percent_of_harmonic": 14, "four_phonon_percent_of_heat_carrying_phonons_scattering": 7, "tunnelling_percent_of_conductivity": 4}, "structure": {"cell": {"a": 5.571, "b": 8.365, "c": 6.519}, "sites": [["Mn", "4a", 0, 0, 0], ["Cr", "4c", 0, 0.3584, 0.25], ["O", "8f", 0, 0.2456, 0.0475], ["O", "8g", 0.2502, 0.4713, 0.25]], "relaxed_in": "r²SCAN+U (U = 1.7 eV on Mn and 1 eV on Cr)", "starting_structure": "a measured one from the Crystallography Open Database"}, "ground_state": {"method": "r²SCAN+U", "program": "dft", "energy_above_hull_meV_per_atom": 68, "magnetic_order": "ferromagnetic"}, "notes_on_the_results": {"notes": ["The conductivity would be 9% higher without four-phonon scattering, and 1% higher in the relaxation-time approximation.", "Our own correction for the longest sound waves, which phono3py's mesh samples poorly, gives 12% of the conductivity.", "Tunnelling isn't calculated again for the mean values without four-phonon scattering, with one isotope of each element and in grains, but is held at 0.28 W/(m K).", "By the fitted force constants, the lowest optical mode at Γ is 127 cm⁻¹, moving the atoms mostly along c, with 59% of its kinetic energy on O (55% on O1) and 41% on Cr; and the lowest mode of the waves that double the cell, at q = (1/2, 1/2, 0), is 78 cm⁻¹, moving the atoms mostly along b, with 37% of its kinetic energy on O (21% on O1 and 16% on O2), 36% on Mn and 28% on Cr.", "A separate calculation of its harmonic spectrum, by frozen waves, found no imaginary mode at its own wavevectors.", "The remaining notes are on the crystal's structure and ground state.", "Another structure of this formula, one built by analogy with a form of MnMoO₄, in space group P2/c, lies 22 meV per atom below the crystal.", "The gap depends on the magnetic order: on the k-points of the final runs in r²SCAN+U, an order with opposed spins at +1.7 meV per Mn has a gap about 0.9 eV wider than the given order's."]}, "run_times": {"this_property": ["Drawing of randomly displaced supercells: 2 s on 4 vCPUs (AMD EPYC).", "r²SCAN+U single point, 118 runs (spin-polarised): from 11 s (36 atoms, 12 k-points) to 64 s (60 atoms, 18 k-points) on 16 vCPUs (AMD EPYC), summing to 49 min.", "r²SCAN+U single point, 4 runs (36 atoms, 2×2×2 k-mesh, spin-polarised): 24 to 27 s each on 4 vCPUs (AMD EPYC), summing to 1.7 min.", "PBEsol+U single point, 3 runs (12 atoms, spin-polarised): from 8 s (60 k-points) to 18 s (384 k-points) on 4 vCPUs (AMD EPYC), summing to 42 s.", "PBEsol+U relaxation (12 atoms, 144 k-points, spin-polarised, 6 steps): 12 s on 16 vCPUs (AMD EPYC).", "PBEsol+U single point with band energies (12 atoms, 240 k-points, bands at 153 k-points, spin-polarised): 17 s on 16 vCPUs (AMD EPYC).", "PBEsol+U single point with band energies (12 atoms, 240 k-points, bands at 4 k-points, spin-polarised): 16 s on 4 vCPUs (AMD EPYC).", "PBEsol+U DFPT permittivity and Born charges with their ground state (12 atoms, 144 k-points, 288-point k-mesh for the field's response in a reduced basis, 800-point k-mesh for the sum of the electric susceptibility, spin-polarised): 2.9 min on 16 vCPUs (AMD EPYC).", "phono3py and FourPhonon, phonon Boltzmann transport with three-phonon scattering and randomly sampled four-phonon processes, after a fit of force constants to given forces (12 atoms, 630 three-phonon q-points): 4.5 min on 16 vCPUs (AMD EPYC).", "Together these used 15 vCPU-hours."]}}